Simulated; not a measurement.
{"title": "Surface group's replacement, on amorphous Si₂N₂O with 1.7 NH₂, 3.4 OH and 3.4 NH per nm²: MeOH replaces a surface NH₂ with OMe, releasing NH₃", "sort": "surface group's replacement", "process": "Steps of this sort occur in a surface's treatment before or during atomic layer deposition. These molecules and this surface are one of many combinations that were calculated for comparison, and need not be a working process.", "equation": "NH₂* + MeOH → OMe* + NH₃", "notation": "A star marks what is bound to the surface.", "surface": "amorphous Si₂N₂O with 1.7 NH₂, 3.4 OH and 3.4 NH per nm²", "molecules": ["MeOH, methanol", "NH₃, ammonia"], "series": [{"series": "on several surfaces: MeOH replaces a surface NH₂ with OMe, releasing NH₃", "what_changes": "the surface", "here": "amorphous Si₂N₂O with 1.7 NH₂, 3.4 OH and 3.4 NH per nm²"}, {"series": "on amorphous Si₂N₂O with 1.7 NH₂, 3.4 OH and 3.4 NH per nm²: HY replaces a surface NH₂ with Y, releasing NH₃", "what_changes": "the molecule HY", "here": "MeOH"}], "method": {"slab": "The slab was cut from a glass that learned NEP potentials quenched from the melt, and that r²SCAN+rVV10 relaxed to zero stress. Its lower part is held, and the cut bonds there are capped with H. The learned PET-MAD-S 1.6 annealed both the glass and the slab's top, and r²SCAN+rVV10 then chose among several forms. This is one patch of 1.2 nm² of one glass, whose sites differ from each other and from other patches'. Its top has tetrahedra that share an edge, which may be unusually reactive. For this record DFT relaxed all but the 43 held atoms of the slab's 115 (Si₃₅N₃₈H₂₄O₁₈), in a periodic cell of 10.92 by 10.79 Å at 90° (1.18 nm²) that is 27.5 Å high. Any DFT that went into making the slab beforehand, as for its lattice constants, was done in our DFT code, another plane-wave PAW code.", "dft": "Plane-wave PAW DFT in VASP 6.6.1, with a cutoff of 500 eV, the Γ point alone, Gaussian smearing of 0.01 eV and a dipole correction. Each gas is one molecule in a box, at the same cutoff. The PAW datasets are VASP's C_GW_new, H_GW, N_GW_new, O_GW_new and Si, whose projectors are applied in real space on slabs. Structures were converged on r²SCAN+rVV10's own forces, to 0.03 eV/Å unless a doubt says otherwise, by our optimiser, in which a learned potential only chooses the next point, or for some of this step's minima by a preconditioned L-BFGS on DFT's forces alone. Each energy is then a single point from a fresh start, with its total moment held at a whole number. Where a closed shell on a slab had orbitals that polarise easily, or a narrow gap, a start with opposed moments was tried too, and a triplet if that won, if the gap was narrow or, in r²SCAN+rVV10, if one atom had filled and empty levels close together. A molecule with a small gap was tried at other total moments. Other methods began from r²SCAN+rVV10's moments, and on a slab kept an open shell's total. The lowest state is given, and that search can miss a lower one. The values in HSE06-D3(BJ), rev-vdW-DF2 and RPBE are such single points on r²SCAN+rVV10's structures, and not those methods' own minima or saddles. RPBE has no dispersion term, so can put a state that dispersion binds, as it does a large adsorbed molecule, far too high. Short launches in RPBE start each run, seed its spins, and print the charges of r²SCAN+rVV10's orbitals, which they then hold still. Their energies and forces, of which VASP can warn, aren't used.", "search": "Paths were searched with the potential PET-MAD (PET-MAD-S 1.6, learned from r²SCAN without spin), with D3(BJ) added. From 2 choices of reacting atoms it relaxed 224 poses with the bonds half made, tried to climb from 32 of them to saddles, and drove the bonds from 20 other starts, and found 52 paths, repeats included. A second learned potential made 143 further searches for saddles and relaxed 200 poses of the adsorbed gas. 4 of the lowest paths were then tried in DFT. The record gives one that runs downhill from the gas if there is one, and otherwise the lowest, preferring those without side reactions. Each saddle has a negative curvature in DFT, and was followed down on both sides. A lower path, or another reaction altogether, may exist. Any barrier between the gas and the path's start wasn't searched for in DFT.", "zero_point_terms": "They are harmonic, from the vibrations of 14 atoms at and around the reacting bonds, with all the others held. Each is for r²SCAN+rVV10's own states, and needn't suit a method whose value is between others. DFT's are from central differences of 0.03 Å, which soften the turning of an X–H, so that a free H₂'s or HF's reads up to about 200i cm⁻¹. "}, "known_errors": ["This sort of step hasn't been checked against measurements. Where 17 of our saddles' energies from the gas were set against experiments, mostly for small molecules on silicon and metals, r²SCAN+rVV10 was off by 0.38 eV on average (70% of their mean size), and too low in 16. On the same structures the error was 0.30 eV (55%) in rev-vdW-DF2, 0.28 eV (51%) in RPBE. These checks, and any counts of repeated searches, are from calculations in our DFT code, another code. On our DFT code's structures for 81 cases, VASP's barriers and energies differed from that code's by a mean 0.016 eV in r²SCAN+rVV10 (1.4% of their mean size), by 0.009 eV or less in HSE06-D3(BJ) and RPBE (under 1%), and by 0.031 eV in rev-vdW-DF2 (3%). In the 38 quickest of 64 cases that were repeated whole, r²SCAN+rVV10's values differed by a median 0.013 eV (1%). But three of those searches ended with another path or site, and had values up to fourfold, or 1.5 eV, apart.", "In 97 random steps of this kind, searched with one potential, a second search with twice the tries found a path more than 0.1 eV lower, or one with no barrier, in 16, where barriers averaged 0.9 eV. Three slower ones hadn't ended, and neither search can find a mechanism that wasn't among its routes.", "In our DFT code, a finer k-mesh moved barriers and reaction energies by under 0.01 eV on average (under 1%), and by 0.17 eV at most.", "Energies are electronic ones, extrapolated to no smearing, with no zero-point, thermal or entropy terms and no spin–orbit coupling. They hold for this slab and coverage, and the slab's size wasn't varied for this case."], "reacting_bonds": {"site_and_mechanism": "in place of an NH₂ bonded to one Si, with the molecule's hydrogen going straight to the NH₂", "bonds_to_form": ["H121–N106", "Si76–O117"], "bonds_to_break": ["O117–H121"], "bonds_free_to_break_or_stay": ["Si76–N106"]}, "outcome": "Two saddles were found on the path.", "values": [{"quantity": "barrier", "definition": "The energy of saddle 1 less that of the adsorbed complex. It's the path's largest rise from a minimum to a later saddle. The path itself starts 0.32 eV above the latter, and no barrier between those two was calculated.", "eV": {"r²SCAN+rVV10": 1.3, "HSE06-D3(BJ)": 1.36, "rev-vdW-DF2": 1.25, "RPBE": 1.58}, "agreement": "The slab's 3 methods with dispersion span 0.11 eV, or 8% of r²SCAN+rVV10's value.", "zero_point_term_to_add_eV": {"r²SCAN+rVV10": -0.1}}, {"quantity": "saddle's energy from the gas", "definition": "The energy of saddle 1 less that of the reactants apart. It's negative where the saddle lies below the gas's level.", "eV": {"r²SCAN+rVV10": 0.32, "HSE06-D3(BJ)": 0.43, "rev-vdW-DF2": 0.31, "RPBE": 1.15}, "agreement": "The slab's 3 methods with dispersion agree on the sign, and span 0.12 eV, or 38% of r²SCAN+rVV10's value. RPBE, without dispersion, has the same sign as r²SCAN+rVV10.", "zero_point_term_to_add_eV": {"r²SCAN+rVV10": -0.03}}, {"quantity": "reverse barrier", "definition": "The energy of saddle 1 less that of intermediate 1. It's the largest such rise on the way back from the path's end. In RPBE, another of the path's saddles or minima gives a larger value, which is the one given.", "eV": {"r²SCAN+rVV10": 1.29, "HSE06-D3(BJ)": 1.26, "rev-vdW-DF2": 1.15, "RPBE": 1.31}, "agreement": "The slab's 3 methods with dispersion span 0.14 eV, or 11% of r²SCAN+rVV10's value.", "zero_point_term_to_add_eV": {"r²SCAN+rVV10": -0.17}}, {"quantity": "adsorption energy", "definition": "The energy of the adsorbed complex less that of the reactants apart. It's negative where the gas binds, before it reacts. Places near the reacting sites were searched, and DFT also began from the lowest pose of a separate search over the whole face.", "eV": {"r²SCAN+rVV10": -0.99, "HSE06-D3(BJ)": -0.93, "rev-vdW-DF2": -0.94, "RPBE": -0.43}, "agreement": "The slab's 3 methods with dispersion agree on the sign, and span 0.06 eV, or 6% of r²SCAN+rVV10's value. RPBE, without dispersion, has the same sign as r²SCAN+rVV10.", "zero_point_term_to_add_eV": {"r²SCAN+rVV10": 0.07}}, {"quantity": "reaction energy", "definition": "The energy of the products apart less that of the reactants apart. It's negative where the step releases energy. The surface after was relaxed from this path's end, and may not be in its lowest form.", "eV": {"r²SCAN+rVV10": -0.38, "HSE06-D3(BJ)": -0.33, "rev-vdW-DF2": -0.35, "RPBE": -0.26}, "agreement": "The slab's 3 methods with dispersion agree on the sign, and span 0.05 eV, or 13% of r²SCAN+rVV10's value. RPBE, without dispersion, has the same sign as r²SCAN+rVV10.", "zero_point_term_to_add_eV": {"r²SCAN+rVV10": -0.02}}, {"quantity": "reaction energy to the lowest product found", "definition": "The same equation's energy, to the lowest product of a separate search over sites and conformers, which a learned potential proposed and DFT relaxed. No path to that product was calculated. This case's series take this value. Its route or site, before it relaxed: in place of an NH₂ bonded to one Si, with the molecule's hydrogen going straight to the NH₂. In it Si84 is bonded to O78, O117, O74 and N77; O117 is bonded to C116 and Si84.", "eV": {"r²SCAN+rVV10": -0.62, "HSE06-D3(BJ)": -0.57, "rev-vdW-DF2": -0.58, "RPBE": -0.44}, "agreement": "The slab's 3 methods with dispersion agree on the sign, and span 0.05 eV, or 8% of r²SCAN+rVV10's value. RPBE, without dispersion, has the same sign as r²SCAN+rVV10."}, {"quantity": "reaction energy before anything leaves", "definition": "The energy of the path's end less that of the reactants apart.", "eV": {"r²SCAN+rVV10": -0.72, "HSE06-D3(BJ)": -0.65, "rev-vdW-DF2": -0.66, "RPBE": -0.16}, "agreement": "The slab's 3 methods with dispersion agree on the sign, and span 0.07 eV, or 10% of r²SCAN+rVV10's value. RPBE, without dispersion, has the same sign as r²SCAN+rVV10.", "zero_point_term_to_add_eV": {"r²SCAN+rVV10": 0.06}}, {"quantity": "desorption energy of what leaves", "definition": "The energy of the products apart less that of the path's end. It includes the surface's relaxation afterwards, and no barrier to it was searched for.", "eV": {"r²SCAN+rVV10": 0.34, "HSE06-D3(BJ)": 0.32, "rev-vdW-DF2": 0.31, "RPBE": -0.1}, "agreement": "The slab's 3 methods with dispersion agree on the sign, and span 0.03 eV, or 9% of r²SCAN+rVV10's value. RPBE, without dispersion, has the opposite sign to r²SCAN+rVV10.", "zero_point_term_to_add_eV": {"r²SCAN+rVV10": -0.08}}], "rate_constants": {"about": "log₁₀ of rates in s⁻¹ over one saddle at one site, by harmonic transition-state theory. Each takes its method's energies, and r²SCAN+rVV10's quantum vibrations of the atoms that the zero-point terms cover, with those under 50 cm⁻¹ raised to that. The spread is that of the methods with dispersion. It isn't the whole error, since tunnelling, other paths, anharmonic motion and the other atoms' entropy are left out. None is given where a barrier is too low for the theory, or from a molecule that the method binds by under 3kT. They haven't been checked against measurements, and aren't rates of growth or etching.", "tables": [{"of": "From the gas over saddle 1. It's for a free site and an ideal gas at 1 Torr, and holds while adsorbed molecules mostly desorb again. None is given where they would mostly fill the site.", "rates": [{"celsius": 200, "log10_per_second": {"r²SCAN+rVV10": -2.0, "HSE06-D3(BJ)": -3.2, "rev-vdW-DF2": -1.9, "RPBE": -10.9}, "spread_in_decades": 1.3}, {"celsius": 300, "log10_per_second": {"r²SCAN+rVV10": -1.5, "HSE06-D3(BJ)": -2.4, "rev-vdW-DF2": -1.4, "RPBE": -8.8}, "spread_in_decades": 1.0}, {"celsius": 400, "log10_per_second": {"r²SCAN+rVV10": -1.0, "HSE06-D3(BJ)": -1.9, "rev-vdW-DF2": -1.0, "RPBE": -7.3}, "spread_in_decades": 0.9}]}, {"of": "From the adsorbed complex over saddle 1. The molecule can desorb instead, so this doesn't rank gases by how readily they react.", "rates": [{"celsius": 100, "log10_per_second": {"r²SCAN+rVV10": -4.0, "HSE06-D3(BJ)": -4.7, "rev-vdW-DF2": -3.2, "RPBE": -7.7}, "spread_in_decades": 1.5}, {"celsius": 200, "log10_per_second": {"r²SCAN+rVV10": -0.5, "HSE06-D3(BJ)": -1.1, "rev-vdW-DF2": 0.1, "RPBE": -3.4}, "spread_in_decades": 1.2}, {"celsius": 300, "log10_per_second": {"r²SCAN+rVV10": 1.7, "HSE06-D3(BJ)": 1.2, "rev-vdW-DF2": 2.2, "RPBE": -0.7}, "spread_in_decades": 1.0}, {"celsius": 400, "log10_per_second": {"r²SCAN+rVV10": 3.3, "HSE06-D3(BJ)": 2.9, "rev-vdW-DF2": 3.7, "RPBE": 1.3}, "spread_in_decades": 0.8}]}, {"of": "Backwards from intermediate 1 over saddle 1. The molecule can desorb instead, so this doesn't rank gases by how readily they react. In RPBE another saddle or minimum gives a larger rise, so there the step is probably slower.", "rates": [{"celsius": 100, "log10_per_second": {"r²SCAN+rVV10": -2.1, "HSE06-D3(BJ)": -1.7, "rev-vdW-DF2": -0.2, "RPBE": null}, "spread_in_decades": 1.9}, {"celsius": 200, "log10_per_second": {"r²SCAN+rVV10": 1.2, "HSE06-D3(BJ)": 1.5, "rev-vdW-DF2": 2.7, "RPBE": null}, "spread_in_decades": 1.5}, {"celsius": 300, "log10_per_second": {"r²SCAN+rVV10": 3.3, "HSE06-D3(BJ)": 3.6, "rev-vdW-DF2": 4.6, "RPBE": null}, "spread_in_decades": 1.3}, {"celsius": 400, "log10_per_second": {"r²SCAN+rVV10": 4.8, "HSE06-D3(BJ)": 5.1, "rev-vdW-DF2": 5.9, "RPBE": null}, "spread_in_decades": 1.1}]}]}, "notes": ["HSE06-D3(BJ)'s exact exchange is on VASP's coarser grid (PRECFOCK = Fast). "], "states": {"about": "All of these are r²SCAN+rVV10's, unless a key names another method. An atom's number is its place in the cell, and a bonded neighbour is any atom within about 1.3 times the sum of the covalent radii, which at a saddle can be a mere contact. Energies count from the surface before the step, with any arriving gas far away. An imaginary wavenumber is from DFT's curvature along a direction that the optimiser's model gave, so its size is roughly a lower limit. Stiff vibrations are the harmonic ones above 1300 cm⁻¹, of the atoms around the reacting bonds alone. A slab's gap and edges are those of the whole thin slab at its k-points, surface states and underside included, so they aren't the material's own. Where a molecule has no bound empty level, its LUMO is a state of its box. The dipole is the whole cell's, and is positive where its positive end is on top. Bader's charges are left out where their basins were doubtful, and on a slab with covalent bonds between like atoms, where their signs can mislead. Hirshfeld's are on another scale, and are usually several times smaller. ", "in_order": [{"state": "the surface before the step", "is": "a minimum", "lengths_Å": {"Si76–N106": 1.7}, "stiff_vibrations_per_cm": [1577, 3510, 3598], "bonded_neighbours_Å": {"Si76": "O78 1.63, N106 1.70, N61 1.77, N70 1.77, Si57 2.39", "N106": "H107 1.01, H108 1.01, Si76 1.70"}, "hirshfeld_charges_e": {"Si76": 0.52, "N106": -0.29}, "gap_eV": {"r²SCAN+rVV10": 4.44, "HSE06-D3(BJ)": 5.19}, "band_edges_from_the_vacuum_eV": {"r²SCAN+rVV10": {"highest_filled": -5.58, "lowest_empty": -1.15}, "HSE06-D3(BJ)": {"highest_filled": -6.25, "lowest_empty": -1.06}}, "dipole_e_Å": -0.11}, {"state": "the arriving gas", "is": "a molecule of CH₄O", "lengths_Å": {"O117–H121": 0.96}, "stiff_vibrations_per_cm": [1370, 1464, 1486, 1502, 2982, 3036, 3113, 3803], "bonded_neighbours_Å": {"O117": "H121 0.96, C116 1.42", "H121": "O117 0.96"}, "hirshfeld_charges_e": {"O117": -0.24, "H121": 0.16}, "homo_lumo_gap_eV": {"r²SCAN+rVV10": 6.37, "HSE06-D3(BJ)": 7.05}}, {"state": "the adsorbed complex", "is": "a minimum off the path, the lowest that was found with the gas whole, which may lie at another site", "energy_eV": -0.99, "lengths_Å": {"O117–H121": 0.99, "O117–H110": 1.7, "H121–N113": 1.83}, "bonded_neighbours_Å": {"H110": "O109 0.99", "N113": "H115 1.01, H114 1.02, Si84 1.74", "O117": "H121 0.99, C116 1.43", "H121": "O117 0.99"}, "hirshfeld_charges_e": {"H110": 0.11, "N113": -0.27, "O117": -0.14, "H121": 0.11}, "gap_eV": {"r²SCAN+rVV10": 4.41, "HSE06-D3(BJ)": 5.09}, "dipole_e_Å": 0.08}, {"state": "the path's start", "is": "a minimum", "energy_eV": -0.67, "lengths_Å": {"H121–N106": 1.83, "Si76–O117": 3.68, "O117–H121": 0.99, "Si76–N106": 1.72}}, {"state": "saddle 1", "is": "a saddle", "energy_eV": 0.32, "lengths_Å": {"H121–N106": 1.34, "Si76–O117": 2.09, "O117–H121": 1.15, "Si76–N106": 1.83}, "angles_deg": {"O117–H121–N106": 133, "Si76–N106–H121": 82, "H121–O117–Si76": 74, "N106–Si76–O117": 71}, "imaginary_wavenumber_per_cm": 869, "bonded_neighbours_Å": {"Si76": "O78 1.64, O117 2.09, N70 1.79, N106 1.83, N61 1.84, Si57 2.46", "N106": "H107 1.02, H108 1.02, H121 1.34, Si76 1.83", "O117": "H121 1.15, C116 1.42, Si76 2.09", "H121": "O117 1.15, N106 1.34"}, "hirshfeld_charges_e": {"Si76": 0.52, "N106": -0.23, "O117": -0.17, "H121": 0.1}, "gap_eV": {"r²SCAN+rVV10": 4.4, "HSE06-D3(BJ)": 5.12}, "dipole_e_Å": 0.02}, {"state": "intermediate 1", "is": "a minimum", "energy_eV": -0.97, "lengths_Å": {"H121–N106": 1.02, "Si76–O117": 1.68, "O117–H121": 2.58, "Si76–N106": 1.97}, "bonded_neighbours_Å": {"Si76": "O78 1.66, O117 1.68, N61 1.82, N70 1.90, N106 1.97, Si57 2.50", "N106": "H108 1.02, H107 1.02, H121 1.02, Si76 1.97", "O117": "C116 1.43, Si76 1.68", "H121": "N106 1.02"}, "hirshfeld_charges_e": {"Si76": 0.49, "N106": -0.16, "O117": -0.24, "H121": 0.11}, "gap_eV": {"r²SCAN+rVV10": 4.42, "HSE06-D3(BJ)": 5.14}, "dipole_e_Å": 0.01}, {"state": "saddle 2", "is": "a saddle", "energy_eV": -0.51, "lengths_Å": {"H121–N106": 1.02, "Si76–O117": 1.65, "O117–H121": 2.73, "Si76–N106": 2.78}, "angles_deg": {"O117–H121–N106": 74, "Si76–N106–H121": 91, "H121–O117–Si76": 82, "N106–Si76–O117": 68}, "bonded_neighbours_Å": {"Si76": "O78 1.63, O117 1.65, N61 1.77, N70 1.79, Si57 2.41", "N106": "H108 1.01, H107 1.02, H121 1.02", "O117": "C116 1.43, Si76 1.65", "H121": "N106 1.02"}, "hirshfeld_charges_e": {"Si76": 0.53, "N106": -0.26, "O117": -0.2, "H121": 0.07}, "gap_eV": {"r²SCAN+rVV10": 4.46, "HSE06-D3(BJ)": 5.19}, "dipole_e_Å": 0.0}, {"state": "the path's end", "is": "a minimum", "energy_eV": -0.72, "lengths_Å": {"H121–N106": 1.01, "Si76–O117": 1.63, "O117–H121": 2.26, "Si76–N106": 4.09}, "bonded_neighbours_Å": {"Si76": "O78 1.63, O117 1.63, N61 1.76, N70 1.76, Si57 2.38", "N106": "H107 1.01, H108 1.01, H121 1.01", "O117": "C116 1.43, Si76 1.63", "H121": "N106 1.01"}, "hirshfeld_charges_e": {"Si76": 0.53, "N106": -0.24, "O117": -0.21, "H121": 0.09}, "gap_eV": {"r²SCAN+rVV10": 4.4, "HSE06-D3(BJ)": 5.08}, "dipole_e_Å": 0.1}, {"state": "the surface after the step", "is": "a minimum", "lengths_Å": {"Si76–O117": 1.62}, "stiff_vibrations_per_cm": [1472, 1483, 1498, 2990, 3071, 3101], "bonded_neighbours_Å": {"Si76": "O117 1.62, O78 1.63, N61 1.76, N70 1.77, Si57 2.39", "O117": "C116 1.42, Si76 1.62"}, "hirshfeld_charges_e": {"Si76": 0.53, "O117": -0.22}, "gap_eV": {"r²SCAN+rVV10": 4.46, "HSE06-D3(BJ)": 5.26}, "band_edges_from_the_vacuum_eV": {"r²SCAN+rVV10": {"highest_filled": -5.6, "lowest_empty": -1.14}, "HSE06-D3(BJ)": {"highest_filled": -6.28, "lowest_empty": -1.02}}, "dipole_e_Å": -0.12}, {"state": "the leaving gas", "is": "a molecule of NH₃", "lengths_Å": {"H121–N106": 1.01}, "stiff_vibrations_per_cm": [1662, 1663, 3444, 3566, 3567], "bonded_neighbours_Å": {"N106": "H107 1.01, H108 1.01, H121 1.01", "H121": "N106 1.01"}, "hirshfeld_charges_e": {"N106": -0.3, "H121": 0.1}, "homo_lumo_gap_eV": {"r²SCAN+rVV10": 6.22, "HSE06-D3(BJ)": 6.76}}]}, "structures": {"about": "Positions in Å of the reacting groups and the atoms that hold them, with the vacuum along +z. The slab is periodic in its plane, so two bonded atoms may be printed a cell apart. The minima and saddles are r²SCAN+rVV10's.", "the path's start": "Si57 8.01 6.43 13.04; N61 8.99 5.15 13.74; N70 6.92 6.48 14.34; Si76 7.72 5.03 14.96; O78 6.71 3.76 14.82; N106 8.29 5.03 16.58; H107 8.21 4.13 17.04; H108 9.22 5.41 16.71; C116 5.40 6.32 17.88; O117 6.71 6.87 17.98; H118 5.22 5.58 18.67; H119 4.68 7.13 18.00; H120 5.23 5.84 16.91; H121 7.33 6.20 17.61", "saddle 1": "Si57 8.01 6.41 13.05; N61 8.97 5.16 13.78; N70 6.91 6.49 14.32; Si76 7.70 5.09 15.10; O78 6.68 3.81 14.94; N106 8.78 4.58 16.48; H107 8.73 3.57 16.64; H108 9.75 4.85 16.42; C116 5.62 5.72 17.36; O117 6.95 5.89 16.88; H118 5.62 5.19 18.32; H119 5.15 6.69 17.52; H120 5.02 5.15 16.64; H121 7.84 5.23 17.19", "saddle 2": "Si57 7.98 6.42 13.04; N61 8.95 5.20 13.87; N70 6.79 6.47 14.23; Si76 7.65 5.13 15.05; O78 6.68 3.82 15.02; N106 9.13 3.44 16.68; H107 9.79 2.68 16.76; H108 9.50 4.22 17.21; C116 6.79 5.69 17.51; O117 7.86 5.75 16.56; H118 6.90 4.82 18.15; H119 6.83 6.60 18.12; H120 5.81 5.65 17.02; H121 8.29 3.12 17.15", "the path's end": "Si57 8.00 6.42 13.04; N61 8.98 5.16 13.82; N70 6.83 6.47 14.26; Si76 7.65 5.08 14.97; O78 6.71 3.75 14.88; N106 10.43 3.63 17.61; H107 10.60 2.68 17.91; H108 10.76 4.27 18.32; C116 7.10 5.54 17.53; O117 8.09 5.31 16.52; H118 7.40 5.00 18.43; H119 7.04 6.61 17.74; H120 6.11 5.18 17.22; H121 9.43 3.77 17.51"}, "run_times": ["search for the step's paths with the learned potential PET-MAD and D3(BJ) (121 atoms): 2,861 s on 16 vCPUs (AMD EPYC).", "first guesses at the step's saddles with the learned potential PET-MAD and D3(BJ) (121 atoms): 586 s on 16 vCPUs (AMD EPYC).", "searches for saddles and their ends with a learned potential, and not DFT, 3 runs (121 atoms): 14 to 151 s each on one shared H100.", "turning groups about their bonds, with no energies: 2 s on 4 vCPUs (AMD EPYC).", "relaxations with a learned potential, and not DFT, 2 runs (117 to 121 atoms): 30 to 40 s each on one shared H100.", "checks of the proposed structures with the learned potential PET-MAD and D3(BJ), 2 runs (121 atoms): 33 to 128 s each on 8 vCPUs (AMD EPYC, Intel Xeon).", "r²SCAN+rVV10 relaxation in VASP, with the learned potential PET-MAD choosing the steps, 10 runs (115 to 121 atoms): 272 to 538 s each on 32 vCPUs (AMD EPYC, Intel Xeon).", "r²SCAN+rVV10 single point in VASP, after a rough start in RPBE, 16 runs (115 to 121 atoms): 187 to 360 s each on 32 vCPUs (AMD EPYC, Intel Xeon).", "r²SCAN+rVV10 relaxation of a molecule in VASP, with the learned potential PET-MAD choosing the steps, 2 runs (4 to 6 atoms): 77 to 160 s each on 8 vCPUs (Intel Xeon).", "r²SCAN+rVV10 single point of a molecule in VASP, after a rough start in RPBE, 2 runs (4 to 6 atoms): 90 to 120 s each on 8 vCPUs (AMD EPYC, Intel Xeon).", "r²SCAN+rVV10 search for saddles and their ends in VASP, with the learned potential PET-MAD choosing the steps, 2 runs (121 atoms): 3,595 to 7,688 s each on 32 vCPUs (AMD EPYC, Intel Xeon).", "r²SCAN+rVV10 relaxation in VASP, by a preconditioned L-BFGS (121 atoms): 740 s on 32 vCPUs (Intel Xeon).", "search for the lowest product with the learned potential PET-MAD and D3(BJ) (121 atoms): 642 s on 16 vCPUs (AMD EPYC).", "rev-vdW-DF2 single point in VASP, after a rough start in RPBE, 8 runs (115 to 121 atoms): 133 to 260 s each on 16 vCPUs (AMD EPYC, Intel Xeon).", "RPBE single point in VASP, after a rough start in RPBE, 8 runs (115 to 121 atoms): 119 to 196 s each on 16 vCPUs (AMD EPYC, Intel Xeon).", "HSE06-D3(BJ) single point in VASP, after a rough start in RPBE, 8 runs (115 to 121 atoms): 288 to 402 s each on 32 vCPUs (AMD EPYC, Intel Xeon).", "rev-vdW-DF2 single point of a molecule in VASP, after a rough start in RPBE, 2 runs (4 to 6 atoms): 39 to 44 s each on 8 vCPUs (AMD EPYC, Intel Xeon).", "RPBE single point of a molecule in VASP, after a rough start in RPBE, 2 runs (4 to 6 atoms): 24 to 26 s each on 8 vCPUs (AMD EPYC).", "HSE06-D3(BJ) single point of a molecule in VASP, after a rough start in RPBE, 2 runs (4 to 6 atoms): 29 to 34 s each on 8 vCPUs (AMD EPYC, Intel Xeon).", "r²SCAN+rVV10 force constants by finite differences in VASP, 7 runs (115 to 121 atoms): 3,811 to 5,169 s each on 32 vCPUs (AMD EPYC, Intel Xeon).", "r²SCAN+rVV10 force constants by finite differences in VASP, 2 runs (4 to 6 atoms): 489 to 867 s each on 8 vCPUs (AMD EPYC)."]}